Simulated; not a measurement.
{"series": "CH3C(O)2CHC(CH2)O* + O* → CH3C(O)2CHC(CH)O* + OH*, on the clean faces of conductors", "what_changes": "the face", "about": "These values are gathered from the members' own records, and the series may have further members that aren't given here. A pair of members is compared in the methods that have both. The methods disagree on it if two put it in opposite orders, each by more than any stated margin, and it's otherwise too close to tell if one is within that margin. Signs are counted likewise. A percentage is null where the mean size is within the margin. Agreement between methods doesn't show that they're right.", "quantities": [{"quantity": "the reaction's energy, in eV", "methods_and_checks": ["Plane-wave PAW DFT. rev-vdW-DF2 made the structures and vibrations, from starts that learned potentials proposed, and r²SCAN+rVV10, optB88-vdW and RPBE are single points on those structures. optB88-vdW is close kin to rev-vdW-DF2, so their agreement shows little, and RPBE has no dispersion, so it binds large fragments too weakly. A star marks what is adsorbed. Each fragment is alone in its cell on a clean face, where a film that grows is crowded and rough. Energies are electronic, with no zero-point energy unless they say so. Against 9 binding energies of H, O and small molecules on Ru, Rh and Ir, derived from measurements, the mean absolute error was 0.33 eV (29% of the mean size) in rev-vdW-DF2, 0.49 (43%) in r²SCAN+rVV10, 0.33 (29%) in optB88-vdW and 0.29 (25%) in RPBE. In rev-vdW-DF2, all of them were too strong. RPBE's error is mostly that of NH₃ and two alkanes, which it binds too weakly or not at all. In rev-vdW-DF2, 7 differences between them of over 0.2 eV (0.61 on average) were 25% off, and 100% had the right sign. So rev-vdW-DF2 missed our pass mark (0.2 eV and 25%, with differences under 50% off and 85% right in sign). Trends between faces are barely tested. No measured case had a halogen, a precursor or a large ligand, or was on Mo or a compound."], "members": [{"member": "Ir(100)", "rev-vdW-DF2": -0.04, "r²SCAN+rVV10": -0.05, "optB88-vdW": 0.03, "RPBE": -0.09}, {"member": "Mo(110)", "rev-vdW-DF2": 0.87, "r²SCAN+rVV10": 0.96, "optB88-vdW": 0.94, "RPBE": 0.87}, {"member": "Rh(100)", "rev-vdW-DF2": 0.26, "r²SCAN+rVV10": 0.33, "optB88-vdW": 0.3, "RPBE": 0.12}, {"member": "Ru(10-11)", "rev-vdW-DF2": 0.65, "r²SCAN+rVV10": 0.62, "optB88-vdW": 0.78, "RPBE": 0.92}, {"member": "Ru(10-15)", "rev-vdW-DF2": 0.81, "r²SCAN+rVV10": 0.89, "optB88-vdW": 0.85, "RPBE": 0.66}], "agreement": {"margin": 0.05, "all methods but RPBE": {"on_each_member's_sign": {"agree": 4, "disagree": 0, "too_close_to_tell": 1}, "on_each_pair's_order": {"agree": 10, "disagree": 0}}, "all methods": {"on_each_member's_sign": {"agree": 4, "disagree": 0, "too_close_to_tell": 1}, "on_each_pair's_order": {"agree": 8, "disagree": 1, "too_close_to_tell": 1}}, "r²SCAN+rVV10 against rev-vdW-DF2": {"on_each_member's_sign": {"agree": 4, "disagree": 0, "too_close_to_tell": 1}, "on_each_pair's_order": {"agree": 10, "disagree": 0}, "mean_difference": 0.04, "mean_absolute_difference_as_percent_of_the_mean_size": 10.6, "mean_absolute_difference_in_changes_between_members_as_percent_of_their_mean_size": 13.9}, "optB88-vdW against rev-vdW-DF2": {"on_each_member's_sign": {"agree": 4, "disagree": 0, "too_close_to_tell": 1}, "on_each_pair's_order": {"agree": 10, "disagree": 0}, "mean_difference": 0.07, "mean_absolute_difference_as_percent_of_the_mean_size": 13.3, "mean_absolute_difference_in_changes_between_members_as_percent_of_their_mean_size": 8.9}, "RPBE against rev-vdW-DF2": {"on_each_member's_sign": {"agree": 4, "disagree": 0, "too_close_to_tell": 1}, "on_each_pair's_order": {"agree": 8, "disagree": 1, "too_close_to_tell": 1}, "mean_difference": -0.014, "mean_absolute_difference_as_percent_of_the_mean_size": 23.2, "mean_absolute_difference_in_changes_between_members_as_percent_of_their_mean_size": 41.4}}}, {"quantity": "the barrier, as the rise from the reactants to the highest of them, the top and the products, in eV", "methods_and_checks": ["Plane-wave PAW DFT. rev-vdW-DF2 made the structures and vibrations, from starts that learned potentials proposed, and r²SCAN+rVV10, optB88-vdW and RPBE are single points on those structures. optB88-vdW is close kin to rev-vdW-DF2, so their agreement shows little, and RPBE has no dispersion, so it binds large fragments too weakly. A star marks what is adsorbed. Each fragment is alone in its cell on a clean face, where a film that grows is crowded and rough. Energies are electronic, with no zero-point energy unless they say so. Against 15 barriers of small molecules on Ru, Rh, Ir and NiAl, derived from measurements (three are those of functionals that match molecular beams, one of them RPBE), the mean absolute error was 0.41 eV (46% of the mean size) in rev-vdW-DF2, 0.50 (55%) in r²SCAN+rVV10, 0.35 (39%) in optB88-vdW and 0.16 (18%) in RPBE. On average rev-vdW-DF2 put the 7 from the gas 0.56 eV (77%) too low, the 5 splittings on the surface 0.29 eV (31%) too low and the 3 recombinations 0.28 eV (22%) too high. In rev-vdW-DF2, 29 differences between them of over 0.2 eV (0.87 on average) were 58% off, and 86% had the right sign. So rev-vdW-DF2 missed our pass mark (0.2 eV and 25%, with differences under 50% off and 85% right in sign). RPBE met it. Trends between faces are barely tested. No measured case had a halogen, a precursor or a large ligand, or was on Mo or a silicide."], "members": [{"member": "Ir(100)", "rev-vdW-DF2": 1.23, "r²SCAN+rVV10": 1.31, "optB88-vdW": 1.29, "RPBE": 1.31}, {"member": "Mo(110)", "rev-vdW-DF2": 1.52, "r²SCAN+rVV10": 1.58, "optB88-vdW": 1.59, "RPBE": 1.61}, {"member": "Rh(100)", "rev-vdW-DF2": 1.36, "r²SCAN+rVV10": 1.48, "optB88-vdW": 1.41, "RPBE": 1.38}, {"member": "Ru(10-11)", "rev-vdW-DF2": 1.59, "r²SCAN+rVV10": 1.61, "optB88-vdW": 1.69, "RPBE": 1.82}, {"member": "Ru(10-15)", "rev-vdW-DF2": 1.86, "r²SCAN+rVV10": 1.96, "optB88-vdW": 1.91, "RPBE": 2.06}], "agreement": {"margin": 0.05, "all methods but RPBE": {"on_each_member's_sign": {"agree": 5, "disagree": 0}, "on_each_pair's_order": {"agree": 9, "disagree": 0, "too_close_to_tell": 1}}, "all methods": {"on_each_member's_sign": {"agree": 5, "disagree": 0}, "on_each_pair's_order": {"agree": 9, "disagree": 0, "too_close_to_tell": 1}}, "r²SCAN+rVV10 against rev-vdW-DF2": {"on_each_member's_sign": {"agree": 5, "disagree": 0}, "on_each_pair's_order": {"agree": 9, "disagree": 0, "too_close_to_tell": 1}, "mean_difference": 0.076, "mean_absolute_difference_as_percent_of_the_mean_size": 5.0, "mean_absolute_difference_in_changes_between_members_as_percent_of_their_mean_size": 16.1}, "optB88-vdW against rev-vdW-DF2": {"on_each_member's_sign": {"agree": 5, "disagree": 0}, "on_each_pair's_order": {"agree": 10, "disagree": 0}, "mean_difference": 0.066, "mean_absolute_difference_as_percent_of_the_mean_size": 4.4, "mean_absolute_difference_in_changes_between_members_as_percent_of_their_mean_size": 8.1}, "RPBE against rev-vdW-DF2": {"on_each_member's_sign": {"agree": 5, "disagree": 0}, "on_each_pair's_order": {"agree": 10, "disagree": 0}, "mean_difference": 0.124, "mean_absolute_difference_as_percent_of_the_mean_size": 8.2, "mean_absolute_difference_in_changes_between_members_as_percent_of_their_mean_size": 36.2}}}]}